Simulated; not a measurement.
{"formula": "Mg2SiSe4", "space_group": "Pnma", "property": "point defect", "of": {"defect": "Si on Se's site", "site": ["Se", "8d", 0.1673, 0.5212, 0.2491]}, "method": {"name": "r²SCAN supercell at one k-point, searched from several starting structures in PBEsol, corrected for its size, and set against HSE06's band edges", "program": "VASP 6.6.1, with our DFT code for the band edges and the permittivity, and pydefect 0.10.1 for the correction", "known_error": "This sort of defect wasn't checked systematically, but donors' levels deeper than 0.1 eV were 0.4 eV from measured ones on average, and anion vacancies' 0.6 eV; formation energies were 0.5 eV off for Schottky and Frenkel pairs, nearly all in halides, and a like calculation of neutral oxygen vacancies was 0.8 eV off."}, "notes": ["The remaining notes are on the crystal's structure and ground state.", "The gap in r²SCAN is typically 20 to 30% too narrow, by our tests."], "caution": "Some of these results are doubtful; see the notes after them.", "values": {"host_band_gap_eV": 3.07, "stable_charges": [4, 2, 1, 0, -1, -2], "further_charges_may_be_stable": true, "transition_levels": [{"charges": "+4/+2", "above_valence_band_eV": 0.17, "below_conduction_band_eV": 2.9}, {"charges": "+2/+1", "above_valence_band_eV": 1.11, "below_conduction_band_eV": 1.96}, {"charges": "+1/0", "above_valence_band_eV": 1.43, "below_conduction_band_eV": 1.64}, {"charges": "0/-1", "above_valence_band_eV": 1.89, "below_conduction_band_eV": 1.18}, {"charges": "-1/-2", "above_valence_band_eV": 2.58, "below_conduction_band_eV": 0.48}], "formation_energy_with_fermi_level_at_valence_band_top_eV": {"+4": 0.37, "+3": 0.88, "+2": 0.7, "+1": 1.81, "0": 3.23, "-1": 5.12, "-2": 7.71}, "formation_energy_with_fermi_level_in_mid_gap_eV": 3.23, "growth_for_these_energies": {"favours_the_defect": "most", "chemical_potentials_from_elements_at_0_K_eV": {"Si": 0.0, "Se": -0.85}, "in_equilibrium_with": ["elemental Si", "solid MgSe from the Materials Project"]}, "opposite_growth": {"chemical_potentials_from_elements_at_0_K_eV": {"Si": -1.64, "Se": 0.0}, "in_equilibrium_with": ["elemental Se", "solid MgSe₂ from the Materials Project"], "adds_to_formation_energy_eV": 2.49}, "unpaired_electrons": {"+4": 0, "+2": 0, "+1": 1, "0": 0, "-1": 1, "-2": 0}, "capture_of_a_carrier": {"charge_before": 1, "captures": "electron", "zero_phonon_line_eV": 1.64, "relaxation_energy_eV": 0.57, "mean_phonon_energy_meV": 32, "huang_rhys_factor": 18.0, "classical_barrier_to_nonradiative_capture_eV": 0.5, "emission_peak_if_radiative_eV": 1.07, "emission_width_at_300_K_eV": 0.43}}, "structure": {"cell": {"a": 13.405, "b": 7.831, "c": 6.254}, "sites": [["Mg", "4a", 0, 0, 0], ["Mg", "4c", 0.2318, 0.25, 0.4939], ["Si", "4c", 0.4111, 0.25, 0.9045], ["Se", "4c", 0.0677, 0.25, 0.7431], ["Se", "4c", 0.4076, 0.25, 0.2646], ["Se", "8d", 0.1673, 0.5212, 0.2491]], "relaxed_in": "r²SCAN", "starting_structure": "a calculated one from the Materials Project"}, "ground_state": {"method": "r²SCAN", "program": "our DFT code", "energy_above_hull_meV_per_atom": 0, "magnetic_order": "none"}, "notes_on_the_results": {"notes": ["Charges from +4 to −2 were calculated, in a supercell of 56 atoms whose images lie 10.0 Å apart. There, at one mean-value k-point, away from Γ, VASP relaxed 27 defect structures with PBEsol, and then, with r²SCAN, the best at each charge that the defect held. A relaxation stops, often at its first step in the second functional, once it is predicted to gain under 4 meV more in the first or 8 meV in the second, and that gain is counted. One that runs out of steps may have up to 50 meV left. The size correction (after Kumagai and Oba) uses a static permittivity of 9.4 to 10.7 by axis. Of three sites it is on the one that is lowest at a charge of −2, by 0.21 and 0.23 eV in PBEsol. Its other charges were started only there, and on another site its levels may differ.", "Aligned by the mean electrostatic potential, HSE06's valence-band top lies 0.35 eV below r²SCAN's, and its conduction-band bottom 0.11 eV above r²SCAN's, whose gap is 2.61 eV with the supercell's settings. Unless it is said below, a deep level stays put while those edges move, so its depth changes by that edge's shift.", "The level (+4/+2) takes more than one electron at once (negative U), and there the charge +3 lies 0.34 eV higher.", "At a charge of −2, it has 1 Si at 2.22 Å and 3 Mg at 2.59 to 2.63 Å, where Se had 1 Si at 2.29 Å and 3 Mg at 2.75 Å. At a charge of −1, with one unpaired electron and 56% of the atoms' spin on one Si, it has 1 Si at 2.29 Å and 3 Mg at 2.64 to 2.80 Å, where Se had 1 Si at 2.29 Å and 3 Mg at 2.75 Å. At a charge of 0, it has 1 Si at 2.33 Å, 1 Se at 2.49 Å and 2 Mg at 2.62 to 2.65 Å, where Se had 1 Si at 2.29 Å and 3 Mg at 2.75 Å (of which 1 Mg is now 3.67 Å away), and lies 0.9 Å off the site, and one Se atom has moved 0.8 Å towards the defect's site. At a charge of +1, with one unpaired electron and 54% of the atoms' spin on one Si, it has 1 Si at 2.38 Å, 1 Se at 2.46 Å and 2 Mg at 2.65 to 2.91 Å, where Se had 1 Si at 2.29 Å and 3 Mg at 2.75 Å (of which 1 Mg is now 3.93 Å away), and lies 1.0 Å off the site. At a charge of +2, it has 1 Si at 2.44 Å, 2 Se at 2.46 Å and 1 Mg at 2.62 Å, where Se had 1 Si at 2.29 Å and 3 Mg at 2.75 Å (of which 2 Mg are now 3.46 to 4.42 Å away), and lies 1.5 Å off the site.", "At a charge of +1 the defect can capture an electron from the conduction-band bottom, which frees 1.64 eV. The atoms then move, by 3.1 amu^½ Å in mass-weighted distance, and give 0.57 eV to phonons, so the emission peaks at 1.07 eV. Of that relaxation, 0.14 eV is the correction for the cell's size, mostly for the ions' polarisation beyond it. The motion and its forces are only those within the cell. By the forces that set off that motion, the phonons' mean energy is 32 meV, and so the Huang–Rhys factor is 18. That makes the band 0.32 eV wide at half its height in the cold, and 0.43 eV at 300 K. The two states' parabolas cross 0.50 eV up, which is the classical barrier to capture without light. Any error in HSE06's gap passes into these energies. Stiff modes rule the phonons' mean energy, so the Huang–Rhys factor is a lower bound. In our tests in GaN, this method's emission peaks were 0.15 to 0.9 eV too low.", "That near the valence-band top, and at so high a charge, (+4/+2) may not lie in the gap at all, given the error of the correction for the cell's size.", "The size correction reaches 2.3 eV, so the energy at a charge of +4 is less sure. The level (+4/+2) lies inside r²SCAN's own valence band, and would leave the gap if it moved with that edge to HSE06's. Its structure at a charge of +4 isn't described here, and may differ by bonds that are broken or made. No charge more positive than +4 was calculated, though it may reach one, so a level may be missing, and the formation energy too high. Only the nearest neighbours are listed, so longer bonds may be left out. HSE06 often makes so wide a gap too narrow, by a few tenths of an eV or, in the widest, by over 2 eV, so levels may lie further from one edge or both than is given, and one just inside the true gap may be missed. The edges' error also passes into the formation energies of charged states, and of those with a shallow or localised carrier."]}, "run_times": {"this_property": ["Our DFT code, r²SCAN single point (28 atoms, 18 k-points): 23 s on 4 vCPUs (AMD EPYC).", "Our DFT code, HSE06 single point (28 atoms, 18 k-points): 1.9 min on 32 vCPUs (AMD EPYC).", "Our DFT code, r²SCAN single point with band energies (28 atoms, 32 k-points, bands at 4 k-points): 14 s on 16 vCPUs (AMD EPYC).", "Our DFT code, r²SCAN DFPT Γ-point phonons, permittivity and Born charges with their ground state (28 atoms, 24 k-points, further k-points of its own for the field's response): 3.7 min on 16 vCPUs (AMD EPYC).", "pydefect, finite-size charge corrections, 29 runs: 2 to 3 s each on 4 vCPUs, summing to 69 s.", "Its runs, timed or not, include those on the perfect crystal, and any on an element, but not those behind its hull of competing phases."]}}